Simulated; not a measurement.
{"formula": "In2VTe4", "space_group": "P-3m1", "property": "Bader charges", "method": {"name": "r²SCAN+rVV10, with Bader's analysis of the density", "program": "our DFT code", "known_error": "In our tests on over 100 crystals, our DFT code's and VASP's mean charges of an element differed by 0.01 e in the median, and by about 0.3 e at most, in perchlorates, where our DFT code's match a calculation with all the electrons."}, "notes": ["Sites are numbered by element in the order of the structure's list, and are given only where an element's atoms differ by 0.05 e or more.", "A Bader charge is not an oxidation state: in a salt it's usually smaller, and in an alloy it also counts how the atoms share the space.", "Our own script averages the atoms' charges, and gives any maximum of the density on a bond between two like atoms of a non-metal or metalloid to those atoms.", "The values leave out spin–orbit coupling.", "The remaining notes are on the crystal's structure and ground state.", "Without a U, the gap in r²SCAN+rVV10 of a compound with moments on an open d shell can be several times too narrow.", "r²SCAN+rVV10 can choose the wrong magnetic order, or give one to a crystal that really has none."], "caution": "The crystal's structure or ground state is in some doubt; see the notes after the results.", "structure": {"cell": {"a": 4.322, "c": 14.255}, "sites": [["In", "2d", "1/3", "2/3", 0.2863], ["V", "1a", 0, 0, 0], ["Te", "2d", "1/3", "2/3", 0.0948], ["Te", "2d", "1/3", "2/3", 0.6187]], "relaxed_in": "r²SCAN+rVV10", "starting_structure": "a calculated one, made by putting other elements into a structure from the Materials Project or the Crystallography Open Database and relaxing it with the learned potential PET-OMat"}, "values": {"mean_charges_e": {"In": 0.79, "V": 1.09, "Te": -0.67}, "charges_of_unlike_sites_e": {"Te1": -0.77, "Te2": -0.56}, "mean_basin_volumes_Å3": {"In": 24.6, "V": 13.8, "Te": 41.9}}, "ground_state": {"method": "r²SCAN+rVV10", "program": "our DFT code", "energy_above_hull_meV_per_atom": 0, "magnetic_order": "antiferromagnetic", "kind_of_order_is_decided_in_this_method": false}, "notes_on_the_results": {"notes": ["The remaining notes are on the crystal's structure and ground state.", "The magnetic order is undecided, since the lowest states are too close to rank with confidence.", "The gap depends on the order: in r²SCAN+rVV10 and on the same k-points, another state, with a net moment of 3.0 μB per formula unit, has a gap that is 0.20 eV narrower."]}, "run_times": {"this_property": ["Our DFT code, r²SCAN+rVV10 single point with Bader charges (14 atoms, 144 k-points, spin-polarised): 20 s on 16 vCPUs (AMD EPYC)."]}}